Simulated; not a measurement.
{"formula": "CaCoGe3", "space_group": "I4mm", "property": "plasma frequency and Fermi velocity", "method": {"name": "r²SCAN", "program": "The DFT code and BoltzTraP2 26.3.1", "known_error": "In our tests on 28 metals, its plasma frequencies missed the measured ones by 13% in the median and were mostly too high, most of all in the magnets Fe and FeSn, at 1.7 and 2.6 times the measured."}, "notes": ["BoltzTraP2 interpolated the bands from 210 irreducible k-points. The sums over the Fermi surface are at 300 K, without spin–orbit coupling. The plasma frequency is Drude's, unscreened. All electrons are taken to have one mean free path λ, which isn't calculated. Correlations that make electrons heavier are left out.", "The remaining notes are on the crystal's structure and ground state.", "r²SCAN puts the magnetic metals Cr, Fe and Co too low in energy beside many of their compounds, so one that has been made can seem unstable, most of all where that element is among its competing phases."], "structure": {"cell": {"a": 4.266, "c": 9.791}, "sites": [["Ca", "2a", 0, 0, 0], ["Co", "2a", 0, 0, 0.3434], ["Ge", "2a", 0, 0, 0.5722], ["Ge", "4b", 0, 0.5, 0.2483]], "relaxed_in": "r²SCAN", "starting_structure": "a calculated one from the Alexandria database"}, "values": {"plasma_frequency_eV": 3.85, "rms_fermi_velocity_1e5_m_per_s": 5.32, "resistivity_times_mean_free_path_1e-16_ohm_m2": 18.2, "lowest_plasma_frequency_eV": 3.4, "highest_plasma_frequency_eV": 4.62, "resistivity_times_mean_free_path_along_best_axis_1e-16_ohm_m2": 13.0, "resistivity_times_mean_free_path_along_worst_axis_1e-16_ohm_m2": 22.7}, "ground_state": {"method": "r²SCAN", "program": "dft", "energy_above_hull_meV_per_atom": 31, "magnetic_order": "none"}, "notes_on_the_results": {"notes": ["The plasma frequency is 3.40 eV in the ab plane and 4.62 along c, with a root mean square of 3.85. On their own k-mesh, these sums have 0.36 states per eV and atom at the Fermi level.", "The resistivity times λ is 22.7 × 10⁻¹⁶ Ω m² in the ab plane and 13.0 along c, with a harmonic mean of 18.2."]}, "run_times": {"this_property": ["r²SCAN single point with band energies, 3 runs (5 atoms, 512 k-points): from 15 s (bands at 89 k-points) to 28 s (bands at 320 k-points) on 4 vCPUs (AMD EPYC), summing to 66 s.", "BoltzTraP2, band interpolation and Boltzmann transport, 2 runs (5 atoms, 4 bands): 7 s (89 irreducible k-points) and 7 s (210 irreducible k-points) on 4 vCPUs (AMD EPYC).", "Together these used 5.3 vCPU-minutes."]}}